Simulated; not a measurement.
{"formula": "Ca2Ni4ZnGe3", "space_group": "P-4m2", "property": "optical response and colour of a metal", "method": {"name": "r²SCAN", "program": "dft", "known_error": "In our tests on 21 metals, its reflectance near 633 nm missed the measured one by 4 percentage points in the median, but by 19 to 28 in copper, TiN and AuAl₂, and in an earlier test by 38 in VN."}, "notes": ["The spectrum is that of independent particles, without local fields or spin–orbit coupling. The free electrons' damping isn't calculated, but taken as 0.1 eV. The transitions between bands are smeared by 0.1 eV, and their lifetimes, which would smooth peaks and dips, are left out.", "A reflectance is a flat surface's at normal incidence, and the colour is that of its mirror reflection in daylight. They and ε are means over polarisations. The film is free-standing and has that mean ε, and the sunlight is AM1.5G. The sphere is far smaller than the wavelength, and a value for a range is a mean over photon energy.", "The lowest plasmon is taken as the first energy at which ε₁ rises through zero with an ε₂ under 2, or under 5 if that zero is sharp. The strongest peak of energy loss can lie far higher. Over 8 eV ε₁ often grazes zero, so the plasmon can be many eV wide, and another zero could have counted. Its energy hasn't been tested against measurement."], "structure": {"cell": {"a": 4.098, "c": 9.582}, "sites": [["Ca", "2g", 0, 0.5, 0.248], ["Ni", "1a", 0, 0, 0], ["Ni", "1b", 0.5, 0.5, 0], ["Ni", "2g", 0, 0.5, 0.6296], ["Zn", "1c", 0.5, 0.5, 0.5], ["Ge", "1d", 0, 0, 0.5], ["Ge", "2g", 0, 0.5, 0.8748]], "relaxed_in": "r²SCAN", "starting_structure": "a calculated one from the Alexandria database"}, "values": {"unscreened_plasma_energy_of_free_electrons_eV": 4.63, "least_unscreened_plasma_energy_over_polarisations_eV": 3.92, "polarisation_of_plasmon_and_onset": "across c", "lowest_plasmon_eV": 14.54, "interband_onset_eV": null, "reflectance_percent": {"450 nm": 50, "550 nm": 55, "633 nm": 63, "650 nm": 63}, "permittivity_at_633_nm": {"ε1": -7.9, "ε2": 13}, "interband_ε2": {"0.5 eV": 78, "0.75 eV": 45, "1 eV": 25, "1.25 eV": 20, "1.5 eV": 17, "2 eV": 12, "3 eV": 6.7, "5 eV": 6.2}, "plasmonic_quality_−ε1/ε2_at_633_nm": 0.61, "colour_CIELAB": {"L*": 80, "a*": 2, "b*": 6, "C*": 6}, "sunlight_absorbed_by_an_opaque_piece_percent": 36, "daylight_through_a_10_nm_film_percent": 35, "width_of_hyperbolic_range_eV": 0.0, "absorption_of_a_small_sphere_in_water_um2_per_um3": {"400 to 700 nm": 28, "700 to 1350 nm": 5.8}, "mean_interband_ε2_from_800_to_2500_nm": 33}, "ground_state": {"method": "r²SCAN", "program": "dft", "energy_above_hull_meV_per_atom": 19, "magnetic_order": "none"}, "notes_on_the_results": {"notes": ["The free electrons' plasma energy is 4.63 eV (5.0 across c and 3.9 along c). The plasmon is given for light polarised across c, where the crystal conducts best. That polarisation's ε₁ first rises through zero at 3.94 eV, but with an ε₂ of 5.7 that is too damped to count as a plasmon. The lowest zero that is sharp, or has little loss, is the plasmon at 14.54 eV.", "Up to 8 eV, the mean ε₂ of the transitions between bands has a local peak of 6.2 at 6.9 eV. For light polarised across c, the ε₂ of the transitions between bands is already over 1 at 0.3 eV, the lowest energy that is looked at, so no onset is given. A clear window, in which it stays under 1 just above the plasmon, is looked for only where the plasmon lies under 5 eV.", "At 633 nm, by axis, ε is −6.5 + 14i across c and −11 + 10i along c. Depending on the polarisation, it reflects 59% across c and 70% along c, a contrast of 10 points by the unrounded values.", "The absorption of a small sphere of it in water has no strong, clear peak between 0.5 and 5 eV, but rises to 69 μm² per μm³ by 5 eV. The sphere's plasmon needs ε₁ near −3.5 and a small ε₂.", "From 5.16 eV to 5.96 eV, ε₁ is negative for one polarisation and positive for another, and that is the widest of several such stretches. But to count as hyperbolic it has to be larger in size than ε₂ in both, and no such range is 0.05 eV wide. Within that stretch it comes nearest at 5.61 eV, where ε is 0.50 + 5.7i across c and −0.42 + 4.7i along c."]}, "run_times": {"this_property": ["r²SCAN single point with independent-particle optics (10 atoms, 384 k-points, 192-point k-mesh for the optics, 156 bands, k·p interpolation between the k-points): 89 s on 4 vCPUs (AMD EPYC)."]}}